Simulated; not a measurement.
{"formula": "BaMg5As4", "space_group": "P-3m1", "property": "Bader charges", "method": {"name": "r²SCAN, with Bader's analysis of the density", "program": "our DFT code", "known_error": "In our tests on over 100 crystals, our DFT code's and VASP's mean charges of an element differed by 0.01 e in the median, and by about 0.3 e at most, in perchlorates, where our DFT code's match a calculation with all the electrons."}, "notes": ["Sites are numbered by element in the order of the structure's list, and are given only where an element's atoms differ by 0.05 e or more.", "A Bader charge is not an oxidation state: in a salt it's usually smaller, and in an alloy it also counts how the atoms share the space.", "Our own script averages the atoms' charges, and gives any maximum of the density on a bond between two like atoms of a non-metal or metalloid to those atoms.", "The remaining notes are on the crystal's structure and ground state.", "The gap in r²SCAN is typically 20 to 30% too narrow, by our tests."], "structure": {"cell": {"a": 4.373, "c": 14.499}, "sites": [["Ba", "1a", 0, 0, 0], ["Mg", "1b", 0, 0, 0.5], ["Mg", "2d", "1/3", "2/3", 0.2051], ["Mg", "2d", "1/3", "2/3", 0.6627], ["As", "2d", "1/3", "2/3", 0.3931], ["As", "2d", "1/3", "2/3", 0.8507]], "relaxed_in": "r²SCAN", "starting_structure": "a calculated one, made by putting other elements into a structure from the Materials Project or the Crystallography Open Database and relaxing it with the learned potential PET-OMat"}, "values": {"mean_charges_e": {"Ba": 1.33, "Mg": 1.6, "As": -2.34}, "charges_of_unlike_sites_e": {"Mg1": 1.64, "Mg2": 1.58, "Mg3": 1.6, "As1": -2.42, "As2": -2.26}, "mean_basin_volumes_Å3": {"Ba": 27.8, "Mg": 6.9, "As": 44.4}}, "ground_state": {"method": "r²SCAN", "program": "our DFT code", "energy_above_hull_meV_per_atom": 27, "magnetic_order": "none"}, "run_times": {"this_property": ["Our DFT code, r²SCAN single point with Bader charges (10 atoms, 225 k-points): 16 s on 4 vCPUs (AMD EPYC)."]}}